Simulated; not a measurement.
{"material": "amorphous Ca₄₀Al₃₃Si₂₇ oxide", "nominal_atomic_percent": {"Al": 13.55, "Ca": 16.43, "O": 58.93, "Si": 11.09}, "how_its_cells_were_made": "The learned potential PET-MAD-S 1.6 cooled 6 melts of about 100 atoms (starting temperature 3300 to 4000 K) at 73 to 88 K/ps, with its pressure corrected to DFT's, to 45% of their starting temperature, and then to 300 K in a few ps. VASP, in r²SCAN+rVV10 without spin, then relaxed each glass's atoms and volume at 0 K. Springs kept the hot anions from pairing. So fast a quench leaves more disorder than a real glass has, and the composition may really crystallise or unmix.", "cell": "Number 2 of 6. One cell's values scatter about the glass's.", "atoms_in_the_cell": {"Al": 14, "Ca": 16, "O": 59, "Si": 11}, "structure": {"method": "A learned potential's quench, last relaxed in r²SCAN+rVV10 by our DFT code.", "cubic_cell_side_angstrom": 10.875, "positions_angstrom": {"Al": [[2.04, 5.8, 9.66], [4.04, 1.38, 9.15], [5.68, 4.07, 2.18], [10.08, 7.46, 5.58], [6.26, 1.77, 0.53], [0.95, 7.72, 3.21], [5.21, 9.49, 7.7], [0.75, 2.71, 2.57], [10.18, 0.5, 0.82], [0.97, 5.44, 6.82], [9.75, 5.73, 3.44], [4.77, 6.62, 0.6], [6.17, 8.87, 4.92], [0.92, 5.39, 1.82]], "Ca": [[8.99, 3.57, 0.8], [2.77, 4.67, 4.36], [6.51, 5.29, 5.91], [6.21, 4.81, 9.43], [0.95, 3.03, 8.88], [10.86, 8.23, 10.61], [0.63, 10.67, 3.8], [3.16, 3.47, 0.53], [8.6, 10.42, 6.4], [2.85, 8.36, 5.92], [6.78, 0.97, 3.41], [8.58, 8.88, 2.76], [4.35, 0.98, 6.02], [6.7, 9.35, 10.58], [9.25, 5.01, 8.38], [3.91, 9.51, 2.22]], "O": [[6.95, 2.87, 1.87], [0.69, 10.64, 8.46], [0.77, 6.01, 3.68], [6.51, 7.04, 0.55], [6.92, 9.04, 8.1], [5.03, 4.75, 7.51], [2.41, 10.62, 6.37], [1.32, 4.98, 0.16], [2.14, 1.37, 2.58], [3.77, 2.42, 7.71], [7.65, 3.8, 7.24], [8.04, 1.25, 7.91], [5.77, 5.29, 3.48], [10.35, 8.34, 4.05], [1.82, 7.61, 9.55], [2.52, 4.64, 6.63], [2.29, 1.4, 9.77], [4.45, 8.47, 0.17], [7.46, 6.36, 8.12], [9.12, 2.09, 5.78], [0.27, 2.32, 4.23], [9.11, 6.07, 5.02], [0.64, 10.42, 0.14], [7.47, 9.93, 4.48], [5.63, 8.13, 3.42], [0.62, 5.4, 8.52], [10.27, 4.41, 2.39], [3.91, 6.68, 2.18], [7.32, 2.51, 10.15], [3.79, 6.45, 10.01], [4.08, 8.28, 8.2], [9.09, 8.17, 6.9], [5.17, 4.81, 0.68], [6.74, 7.55, 5.93], [6.58, 1.78, 5.69], [0.81, 7.05, 6.22], [0.67, 7.21, 1.55], [9.01, 0.52, 10.33], [10.71, 10.43, 5.93], [8.56, 6.49, 2.27], [1.93, 4.01, 2.41], [10.73, 2.11, 1.16], [4.4, 2.88, 2.44], [9.76, 10.64, 2.32], [2.9, 9.83, 9.85], [4.49, 0.48, 3.55], [0.69, 1.81, 6.85], [2.92, 4.25, 9.14], [2.17, 8.9, 3.58], [5.02, 0.16, 8.41], [3.31, 2.52, 4.74], [8.52, 5.5, 10.61], [4.0, 6.58, 4.87], [9.66, 2.92, 9.29], [8.7, 8.22, 0.34], [4.77, 2.07, 10.56], [6.43, 0.16, 1.18], [10.73, 4.16, 6.28], [4.99, 9.59, 5.96]], "Si": [[7.56, 7.73, 7.33], [1.63, 10.78, 9.79], [3.4, 8.18, 9.71], [10.66, 2.64, 5.73], [3.62, 4.04, 7.68], [4.84, 6.68, 3.5], [7.73, 2.33, 6.65], [8.55, 1.76, 9.39], [0.96, 0.16, 6.88], [8.1, 6.73, 0.71], [3.55, 1.8, 3.33]]}}, "density": {"method": "The volume that VASP's r²SCAN+rVV10 gave after the learned potential's quench.", "known_error": "It was 4% from the measured density (root mean square) in 45 oxide glasses and dense films.", "g_per_cm3": 2.93}, "thermal_conductivity": {"method": "Calculated by the harmonic theory of Allen and Feldman, in r²SCAN+rVV10 without spin, by our plane-wave PAW DFT code. That relaxed the cell's atoms again at its volume, to 0.003 eV/Å, and found its force constants by perturbation theory, at 500 eV and Γ. They were interpolated to 4×4×4 wavevectors, with the long-ranged forces of the Born charges. A mode's diffusivity sums its couplings to the others by the heat flux, and we gave that sum's delta function a Gaussian's standard deviation of 1.3 meV, which is four spacings of the lower half of the modes. The modes have Bose–Einstein statistics, and the structure is frozen at every temperature. Anharmonicity, the long free paths of sound waves, any electrons' heat and a film's interfaces are left out.", "known_error": "It usually reads low, and it failed its check on films. For about 55 bulk oxide glasses at room temperature, it gave a median 0.8 of the measured value, and 0.65 to 1.1 for eight in ten. About a quarter of those were measured as diffusivities, which we multiplied by our own heat capacities. For 19 oxide and nitride films the median was 0.8 too, but that range was 0.5 to 1.6, and it predicted the changes between one laboratory's films no better than assuming none. In–Zn and In–Ga–Zn oxides read 0.45 to 0.75, and no oxide of Hf or Zr could be checked. Other temperatures are nearly unchecked, and the cold values can be much lower still, as Si₃N₄'s was at 100 K.", "at_300_k_w_per_m_k": 1.02, "along_x_y_and_z_at_300_k_w_per_m_k": [1.03, 1.02, 1.01], "by_temperature_w_per_m_k": {"100 K": 0.537, "150 K": 0.737, "200 K": 0.869, "250 K": 0.958, "300 K": 1.02, "400 K": 1.1, "500 K": 1.15, "600 K": 1.18}}, "dielectric_response": {"method": "Perturbation theory in r²SCAN+rVV10 by our DFT code, on a shifted 2×2×2 mesh, with the ions' part from the harmonic modes at Γ. One soft mode can dominate that part in a cell.", "known_error": "These weren't themselves checked against measurements. In 356 oxide cells both constants were a median 2% above those of a method in VASP, whose static constant erred by about 25% against measured oxides. That one was 1.6 to 1.8 times too high for five of nine films with much La or Zr, and only 0.4 to 0.6 of the four highest measured constants, those of Nb₂O₅, SrTa₂O₆, LaLuO₃ and a bismuth borate.", "electronic_dielectric_constant": 2.77, "static_dielectric_constant": 9.71, "mean_born_charges_e": {"Al": 2.6, "Ca": 2.37, "O": -1.83, "Si": 3.05}}, "run_times": ["r²SCAN+rVV10 relaxation, perturbation theory with a field and Allen–Feldman sums in our DFT code (100 atoms): 376 s on 16 vCPUs (AMD EPYC)."]}